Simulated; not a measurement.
{"formula": "DyRh3Si2", "space_group": "P6/mmm", "property": "electric field gradients and quadrupole couplings", "method": {"name": "r²SCAN", "program": "our DFT code", "known_error": "In our tests on 74 crystals, 83 quadrupole couplings of various elements lay typically 10% from the measured ones, and within 25% four times in five, though small ones can be far off."}, "notes": ["The gradients are for atoms at rest. Vzz is the tensor's principal value of largest size.", "In our tests on five metals of lanthanides with 4f in the core, each relaxed in both codes, our DFT code's and VASP's gradients at atoms other than the lanthanide and Pt differed by up to a quarter, and small ones and their asymmetries by more.", "The remaining notes are on the crystal's structure and ground state.", "A real form can lie above another if it is made at high pressure or temperature. DFT can also misrank two forms, as r²SCAN puts rutile above anatase, and hcp Co above bcc.", "Dy is calculated as trivalent, with its 4f electrons held in the core, so their moment and levels are left out. Its PAW file is pslibrary's, regenerated with an added f projector that was set by agreement with VASP."], "caution": "Some of these results are doubtful; see the notes after them.", "structure": {"cell": {"a": 5.486, "c": 3.638}, "sites": [["Dy", "1a", 0, 0, 0], ["Rh", "3g", 0.5, 0, 0.5], ["Si", "2c", "1/3", "2/3", 0]], "relaxed_in": "r²SCAN", "starting_structure": "a calculated one from the Materials Project"}, "values": {"sites": {"Dy": {"Vzz_1e21_V_per_m2": null}, "Rh": {"Vzz_1e21_V_per_m2": 4.85, "asymmetry": 0.08, "Vzz_axis": "along c"}, "Si": {"Vzz_1e21_V_per_m2": -4.04, "asymmetry": 0.0}}}, "ground_state": {"method": "r²SCAN", "program": "our DFT code", "energy_above_hull_meV_per_atom": 52, "magnetic_order_without_4f_moments": "none"}, "notes_on_the_results": {"notes": ["In 10²¹ V/m², Vzz comes out as +5.88 (asymmetry 0.00) at Dy. That isn't given as a value, since the 4f electrons are frozen as a round shell, which leaves out their own gradient.", "At Rh, a coarser mesh of k-points changes the gradient by 10%.", "By Löwdin's projections, Rh's d orbitals hold 8.39 electrons, and dxy + dx²−y² − (dxz + dyz)/2 − dz² is −0.03, with z along the axis of Vzz. These counts move charge from anions to cations, so they compare only between sites with like neighbours, and to about 0.03 electron. A positive imbalance makes Vzz more positive, but uneven p orbitals, which aren't counted, often outweigh it.", "At Si, a coarser mesh of k-points may change the gradient by up to a quarter, or by 0.04 × 10²¹ V/m² where it is small.", "The remaining notes are on the crystal's structure and ground state.", "The crystal lies 52 meV per atom above another structure of this formula, one built by analogy with a form of YRh₃Si₂, in space group Imma."]}, "run_times": {"this_property": ["Our DFT code, r²SCAN single point with electric field gradients, 2 runs (6 atoms): 15 s (2,592 k-points) and 20 s (4,950 k-points) on 4 vCPUs (AMD EPYC).", "Our DFT code, r²SCAN single point (6 atoms, 1,134 k-points): 12 s on 4 vCPUs (AMD EPYC).", "Together these used 3.1 vCPU-minutes."]}}